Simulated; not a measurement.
{"material": "amorphous SiO₂/largely crystalline HfO₂ with an oxide layer of W, at 10.9×10¹⁴ cations/cm²", "family": "thinner and thicker dipole layers between amorphous silica and largely crystalline hafnia", "design": {"dopant": "W", "codopant": null, "share": 50, "cations": 12}, "added_cations_1e14_per_cm2": {"W": 10.88}, "method": "Learned potentials made this structure. NEP89 quenched the two films, and PET-MAD relaxed them, and then, with every mass set to 25 u, melted the middle of the stack at 5000 K, held it at 3200 K for 4.5 ps, cooled it to 1400 K in 9 ps and then to 100 K, and relaxed it. r²SCAN at 500 eV (PAW, Γ point, dipole correction) then relaxed it for up to 12 steps, towards 0.12 eV/Å. Atoms tagged 0 stayed where the potentials put them, and those tagged 2 moved as one body. The undoped stacks' and crystalline oxides' values were calculated beforehand in the DFT code, with the same PAW files. A threshold shift is the vacuum step of a blank, which is the same stack with a layer of HfO₂, less this stack's. Each film's order is measured by the strongest Bragg peak of its outermost 12 cations, which is 1 in a perfect crystal. With only that many atoms, even a glass has a sizeable peak by chance. They are mostly atoms that are held during the melt, so either film can be less ordered nearer the layer. A cell counts only if a chain of bonds to oxygen joins the silica to the hafnia. By our own rule, a bond is within 1.25 times the sum of two covalent radii, or 3.1 Å for Ag, Cd, Hg, Tl, Pb, Bi and Po. This test wasn't applied to the blank's cells, or to those of the check against measurements. The blank's layer has as many cations as this one. What HSE06 adds to the blank is taken from a blank with eight.", "check_against_measurements": "At this dose the method failed its check. With La, Al and Y, mean shifts from the blank were 0.37 V off, where predicting no shift gives 0.29, though the three came out in the measured order. From the stack with no layer, which wasn't the check's zero, they were 0.20 V off. The measured values were interpolated or scaled from other doses, and the other elements and quantities are unchecked at this one. No measured shift was compared for W.", "limits": "There is no silicon channel, gate metal or fixed charge, and the layer was put at the interface by hand. The potentials have no explicit long-range electrostatics. PET-MAD's energies favour large dipoles more than r²SCAN's do, so it probably exaggerates differences between layers. The slab's free faces can set its gap. The melt's height is fixed by an assumed volume for each oxide, which the added thickness mostly repeats.", "zero_of_the_shifts": "The blank only adds HfO₂ to HfO₂, which should shift nothing, yet its vacuum step lies 0.41 ± 0.05 V from that of the stack with no layer, for an unknown cause. So the zero of these shifts is unsure by about that much, and those from the blank were mostly more negative than the measured ones. This layer's mean shift is negative from the blank and positive from the stack with no layer, so the calculation doesn't show which way it moves a threshold.", "threshold_shift_of_all_cells_V": {"mean": -0.392, "standard_error": 0.086, "cells": 108, "mean_from_the_stack_with_no_layer": 0.01}, "r2SCAN": {"vacuum_step_hafnia_less_silica_eV": -2.719, "slab_gap_eV": 2.044, "highest_filled_state_shares": {"Si": 0.04, "O": 0.96, "Hf": 0.0, "W": 0.0}, "lowest_empty_state_shares": {"Si": 0.0, "O": 0.37, "Hf": 0.09, "W": 0.55}, "threshold_shift_V": 0.897, "largest_force_left_eV_per_angstrom": 0.117, "dopants": {"W": {"effective_coordination_number": 4.22, "oxygen_bond_angstrom": 1.819, "share_of_its_oxygens_on_Si": 0.18, "share_of_its_oxygens_on_Hf": 0.53}}, "strongest_Bragg_peak_of_the_outermost": {"Hf": 1.0, "Si": 0.72}, "fewest_bonds_to_cut_to_part_the_films": 5, "Si_O_Si_bridges": 44, "oxygens_on_one_Si": 9, "O_O_bonds": 0}, "structure_from_the_learned_potentials": {"cell_angstrom": [10.5, 10.5, 33.0], "elements": "Si Si Si O O O O O Si O O O O O O O O O Si O Si O O O Si O O O O O Si O Si O O Si Si O Si Si Si O O O Si O O O Si O O Si O Si Si O O O O O O O O Si O O O Si Si O Si Si Hf O O Hf Hf O Hf O O O O O O Hf O Hf O Hf Hf O O Hf Hf O O O O Hf O O Hf O O O O Hf Hf Hf O Hf O O O O O Hf O O O O O Hf O Hf Hf O Hf O O O Hf O Hf O O O O O Hf O O O O O W O W W O W O O O O O O O W O O O O W O O O O O W W O O O W O O O O W W O O O O O O O O W O", "tags": "101000110010010110110100101010110101100011110110011011010001100101011000122122212221121222221212122211121121112211112121112121221111222221211121111111111111111111111111111111111111111111111111", "positions_angstrom": [[5.736, 9.411, 10.653], [5.356, 6.507, 5.964], [5.601, 1.508, 9.234], [4.18, 5.397, 5.803], [1.628, 4.806, 5.731], [1.114, 8.47, 7.898], [4.919, 2.242, 10.471], [6.696, 3.184, 13.948], [8.049, 5.33, 6.176], [6.78, 2.412, 8.629], [0.244, 0.91, 13.128], [6.089, 2.103, 6.112], [2.906, 4.525, 8.027], [3.16, 2.902, 12.152], [0.042, 10.028, 6.099], [8.54, 3.152, 11.76], [3.078, 7.51, 11.793], [6.75, 5.894, 5.37], [2.921, 5.568, 9.286], [6.87, 9.21, 11.759], [1.043, 8.726, 6.306], [5.57, 8.031, 9.83], [2.514, 9.02, 5.746], [9.442, 9.755, 8.432], [0.802, 1.978, 9.489], [4.476, 9.098, 7.65], [4.297, 9.789, 11.284], [7.927, 3.803, 6.684], [9.499, 9.534, 12.041], [8.487, 1.21, 6.881], [9.435, 4.031, 10.743], [0.357, 1.036, 10.684], [0.017, 8.71, 9.056], [9.21, 4.347, 14.062], [3.513, 2.834, 6.09], [0.458, 10.25, 11.678], [1.272, 1.464, 14.197], [0.571, 7.324, 5.645], [4.574, 1.642, 6.463], [4.758, 7.742, 8.484], [3.541, 3.059, 10.595], [10.438, 3.313, 9.726], [6.212, 0.094, 9.676], [7.845, 0.944, 12.87], [0.358, 5.767, 6.084], [2.371, 2.392, 9.676], [0.771, 9.167, 10.374], [5.62, 6.753, 7.546], [9.351, 6.058, 8.61], [1.698, 5.901, 10.337], [8.709, 5.047, 9.715], [4.083, 9.208, 6.069], [3.862, 4.635, 10.263], [1.907, 6.404, 11.893], [9.804, 0.37, 7.303], [9.671, 7.39, 9.413], [4.896, 7.964, 5.345], [0.142, 5.61, 7.705], [4.504, 1.344, 8.068], [8.208, 6.546, 12.618], [2.452, 5.28, 12.933], [0.369, 1.413, 8.008], [4.37, 0.25, 5.645], [2.761, 3.795, 13.419], [9.456, 5.36, 5.349], [3.959, 3.824, 14.55], [3.315, 7.041, 8.65], [3.242, 9.039, 12.256], [8.057, 9.886, 12.586], [8.207, 6.273, 7.496], [3.06, 4.377, 6.404], [7.349, 2.369, 7.092], [8.008, 4.98, 23.519], [9.834, 5.228, 27.599], [6.338, 8.035, 27.654], [8.103, 10.184, 23.573], [1.088, 9.186, 27.223], [9.836, 10.478, 27.6], [8.085, 3.936, 27.228], [1.875, 6.111, 21.677], [1.086, 7.716, 25.833], [1.085, 5.192, 25.641], [2.835, 5.228, 27.595], [3.148, 1.11, 20.043], [4.151, 1.464, 16.346], [2.836, 1.352, 26.125], [10.374, 3.054, 17.681], [8.088, 9.185, 27.228], [6.333, 2.786, 27.655], [6.335, 1.349, 26.13], [1.086, 3.936, 27.223], [8.084, 2.465, 25.841], [5.449, 9.244, 18.778], [2.837, 6.602, 26.125], [5.174, 7.751, 17.525], [4.594, 10.442, 25.642], [6.511, 6.378, 24.064], [2.837, 8.038, 27.65], [4.592, 5.192, 25.643], [4.586, 3.936, 27.225], [2.532, 3.684, 23.224], [4.105, 8.398, 23.372], [0.975, 10.409, 23.521], [8.087, 7.715, 25.839], [9.812, 6.464, 23.575], [4.576, 6.334, 22.092], [8.085, 5.189, 25.645], [6.151, 7.705, 22.61], [0.181, 4.084, 19.492], [9.716, 2.477, 22.286], [4.589, 7.716, 25.837], [9.834, 1.35, 26.128], [8.076, 1.042, 21.916], [9.794, 3.876, 23.857], [1.295, 1.604, 22.142], [6.126, 3.886, 23.59], [8.085, 10.44, 25.645], [6.247, 2.404, 22.149], [6.336, 5.226, 27.602], [9.802, 9.144, 24.063], [6.295, 1.213, 20.098], [9.539, 2.208, 20.164], [1.084, 10.441, 25.641], [4.687, 10.236, 20.218], [9.839, 8.038, 27.651], [4.738, 10.299, 23.594], [4.59, 9.186, 27.226], [1.084, 2.465, 25.834], [0.975, 5.028, 23.33], [6.377, 1.183, 23.885], [6.453, 9.101, 24.079], [10.093, 7.106, 20.868], [6.338, 6.6, 26.129], [4.587, 2.467, 25.836], [9.835, 6.601, 26.127], [6.337, 10.476, 27.604], [2.838, 10.479, 27.594], [1.477, 8.367, 22.979], [2.834, 2.788, 27.649], [5.718, 9.468, 21.692], [4.274, 4.782, 23.433], [2.842, 0.552, 24.018], [9.836, 2.788, 27.652], [2.77, 6.194, 23.99], [7.844, 9.104, 14.047], [7.334, 6.08, 21.657], [9.643, 5.937, 13.266], [7.045, 7.801, 16.473], [9.944, 1.448, 17.002], [8.104, 1.004, 19.715], [9.552, 7.021, 15.017], [2.864, 2.326, 21.376], [0.627, 7.025, 12.724], [8.126, 8.47, 22.267], [10.287, 4.923, 11.821], [3.942, 5.206, 19.646], [0.124, 4.194, 21.543], [1.26, 5.471, 18.569], [7.998, 3.551, 22.059], [2.938, 7.482, 22.159], [3.008, 3.82, 17.396], [6.411, 6.524, 18.908], [10.457, 9.778, 21.708], [4.399, 9.161, 16.296], [8.453, 8.375, 15.55], [9.822, 1.16, 23.923], [8.162, 1.433, 17.936], [3.27, 8.643, 20.841], [4.471, 1.11, 22.059], [5.75, 0.416, 14.469], [8.251, 2.61, 13.633], [4.222, 10.407, 14.997], [0.139, 0.451, 18.194], [4.375, 5.9, 16.87], [2.07, 3.374, 20.216], [9.957, 8.114, 22.255], [1.47, 3.092, 14.107], [2.805, 0.881, 14.236], [0.765, 1.19, 15.729], [8.459, 9.856, 19.696], [7.23, 5.358, 19.954], [4.308, 3.257, 16.288], [6.368, 3.863, 20.045], [8.816, 1.974, 15.254], [5.874, 3.578, 16.874], [1.87, 9.813, 12.394], [3.289, 7.508, 18.4], [3.905, 9.05, 13.748], [8.848, 4.988, 19.286], [4.411, 3.451, 21.733], [3.092, 5.706, 18.268], [9.25, 9.68, 16.365]]}, "structure_after_r2SCAN": {"cell_angstrom": [10.5, 10.5, 33.0], "elements": "Si Si Si O O O O O Si O O O O O O O O O Si O Si O O O Si O O O O O Si O Si O O Si Si O Si Si Si O O O Si O O O Si O O Si O Si Si O O O O O O O O Si O O O Si Si O Si Si Hf O O Hf Hf O Hf O O O O O O Hf O Hf O Hf Hf O O Hf Hf O O O O Hf O O Hf O O O O Hf Hf Hf O Hf O O O O O Hf O O O O O Hf O Hf Hf O Hf O O O Hf O Hf O O O O O Hf O O O O O W O W W O W O O O O O O O W O O O O W O O O O O W W O O O W O O O O W W O O O O O O O O W O", "tags": "101000110010010110110100101010110101100011110110011011010001100101011000122122212221121222221212122211121121112211112121112121221111222221211121111111111111111111111111111111111111111111111111", "positions_angstrom": [[5.73, 9.418, 10.648], [5.356, 6.507, 5.964], [5.596, 1.514, 9.232], [4.18, 5.397, 5.803], [1.628, 4.806, 5.731], [1.114, 8.47, 7.898], [4.913, 2.247, 10.474], [6.7, 3.184, 13.961], [8.049, 5.33, 6.176], [6.78, 2.412, 8.629], [0.247, 0.951, 13.148], [6.089, 2.103, 6.112], [2.906, 4.525, 8.027], [3.154, 2.916, 12.165], [0.042, 10.028, 6.099], [8.549, 3.165, 11.779], [3.08, 7.522, 11.812], [6.75, 5.894, 5.37], [2.916, 5.57, 9.281], [6.877, 9.23, 11.748], [1.043, 8.726, 6.306], [5.556, 8.033, 9.84], [2.514, 9.02, 5.746], [9.442, 9.755, 8.432], [0.797, 1.974, 9.492], [4.476, 9.098, 7.65], [4.298, 9.799, 11.296], [7.927, 3.803, 6.684], [9.512, 9.539, 12.1], [8.487, 1.21, 6.881], [9.429, 4.039, 10.739], [0.341, 1.039, 10.693], [0.017, 8.71, 9.056], [9.187, 4.376, 14.06], [3.513, 2.834, 6.09], [0.456, 10.249, 11.677], [1.271, 1.495, 14.221], [0.571, 7.324, 5.645], [4.574, 1.642, 6.463], [4.758, 7.742, 8.484], [3.534, 3.061, 10.6], [10.444, 3.313, 9.745], [6.204, 0.099, 9.675], [7.854, 0.951, 12.893], [0.358, 5.767, 6.084], [2.364, 2.386, 9.691], [0.759, 9.167, 10.383], [5.62, 6.753, 7.546], [9.351, 6.058, 8.61], [1.695, 5.918, 10.336], [8.7, 5.043, 9.71], [4.083, 9.208, 6.069], [3.844, 4.636, 10.271], [1.903, 6.425, 11.886], [9.804, 0.37, 7.303], [9.677, 7.386, 9.418], [4.896, 7.964, 5.345], [0.142, 5.61, 7.705], [4.504, 1.344, 8.068], [8.216, 6.597, 12.624], [2.423, 5.296, 12.935], [0.369, 1.413, 8.008], [4.37, 0.25, 5.645], [2.756, 3.818, 13.422], [9.456, 5.36, 5.349], [3.961, 3.875, 14.549], [3.315, 7.041, 8.65], [3.237, 9.054, 12.259], [8.051, 9.896, 12.592], [8.207, 6.273, 7.496], [3.06, 4.377, 6.404], [7.349, 2.369, 7.092], [7.89, 4.962, 23.552], [9.723, 5.218, 27.638], [6.226, 8.025, 27.694], [7.984, 10.187, 23.611], [0.976, 9.176, 27.263], [9.725, 10.468, 27.639], [7.974, 3.926, 27.267], [1.797, 6.099, 21.699], [0.975, 7.706, 25.872], [0.973, 5.182, 25.68], [2.723, 5.218, 27.634], [3.052, 1.091, 20.087], [4.188, 1.505, 16.34], [2.725, 1.342, 26.164], [10.336, 3.027, 17.726], [7.977, 9.175, 27.267], [6.222, 2.776, 27.694], [6.224, 1.339, 26.169], [0.974, 3.926, 27.262], [7.972, 2.455, 25.881], [5.395, 9.183, 18.866], [2.725, 6.592, 26.164], [5.136, 7.772, 17.508], [4.483, 10.432, 25.681], [6.407, 6.376, 24.101], [2.726, 8.028, 27.689], [4.48, 5.182, 25.682], [4.475, 3.926, 27.264], [2.427, 3.68, 23.271], [4.005, 8.385, 23.415], [0.862, 10.402, 23.562], [7.975, 7.705, 25.878], [9.729, 6.476, 23.589], [4.476, 6.33, 22.132], [7.974, 5.179, 25.684], [6.051, 7.699, 22.645], [0.106, 4.09, 19.487], [9.612, 2.468, 22.303], [4.477, 7.706, 25.876], [9.722, 1.34, 26.167], [7.964, 1.04, 21.956], [9.688, 3.88, 23.887], [1.203, 1.601, 22.176], [6.019, 3.882, 23.618], [7.974, 10.43, 25.684], [6.144, 2.395, 22.176], [6.224, 5.216, 27.641], [9.686, 9.151, 24.105], [6.197, 1.204, 20.122], [9.441, 2.194, 20.201], [0.973, 10.431, 25.68], [4.611, 10.215, 20.25], [9.728, 8.028, 27.69], [4.629, 10.289, 23.632], [4.478, 9.176, 27.265], [0.972, 2.455, 25.873], [0.866, 5.01, 23.351], [6.268, 1.176, 23.925], [6.346, 9.09, 24.129], [9.998, 7.137, 20.883], [6.226, 6.59, 26.168], [4.475, 2.457, 25.875], [9.724, 6.591, 26.166], [6.225, 10.466, 27.643], [2.726, 10.469, 27.633], [1.372, 8.368, 23.02], [2.723, 2.778, 27.688], [5.614, 9.482, 21.758], [4.168, 4.781, 23.461], [2.734, 0.536, 24.059], [9.725, 2.778, 27.692], [2.662, 6.189, 24.023], [7.806, 9.099, 14.048], [7.235, 6.073, 21.693], [9.647, 5.963, 13.258], [7.027, 7.847, 16.496], [9.927, 1.427, 16.994], [8.014, 1.001, 19.715], [9.546, 7.063, 15.029], [2.772, 2.316, 21.4], [0.626, 7.052, 12.723], [8.011, 8.478, 22.304], [10.264, 4.953, 11.813], [3.879, 5.238, 19.67], [0.034, 4.178, 21.57], [1.209, 5.456, 18.582], [7.893, 3.541, 22.106], [2.829, 7.478, 22.208], [3.02, 3.854, 17.402], [6.342, 6.508, 18.924], [10.352, 9.781, 21.755], [4.443, 9.223, 16.314], [8.436, 8.401, 15.552], [9.716, 1.165, 23.959], [8.118, 1.407, 17.949], [3.19, 8.632, 20.891], [4.368, 1.113, 22.106], [5.73, 0.461, 14.412], [8.259, 2.626, 13.641], [4.225, 10.434, 14.979], [0.089, 0.41, 18.188], [4.339, 5.952, 16.885], [1.98, 3.369, 20.251], [9.832, 8.114, 22.285], [1.481, 3.121, 14.144], [2.803, 0.906, 14.248], [0.79, 1.208, 15.767], [8.388, 9.854, 19.736], [7.153, 5.357, 19.981], [4.317, 3.298, 16.281], [6.307, 3.852, 20.072], [8.831, 1.985, 15.274], [5.876, 3.661, 16.859], [1.864, 9.824, 12.406], [3.226, 7.53, 18.397], [3.894, 9.066, 13.761], [8.782, 5.0, 19.324], [4.305, 3.455, 21.761], [3.041, 5.73, 18.28], [9.231, 9.734, 16.329]]}, "notes_on_the_results": {"note": "This is one small cell. Its step scatters from cell to cell by 0.6 to 1.2 V, depending on the layer, so only the mean of many is a prediction. A state's shares are as the DFT code divides it among the atoms, and another division would give other shares. In 25 of the 108 cells in the mean, cutting 3 bonds or fewer would part the two films. The other 83 have a mean shift of −0.36 ± 0.10 V."}, "run_times": ["melt and quench of 2 cells with the learned potential PET-MAD, 64 runs (192 atoms): 2,823 to 6,207 s each on 4 vCPUs (AMD EPYC, Intel Xeon).", "r²SCAN relaxation, 128 runs (192 atoms): 179 to 1,510 s each on 16 vCPUs (AMD EPYC, Intel Xeon).", "HSE06 single point, 4 runs (192 atoms): 663 to 1,367 s each on 16 vCPUs (AMD EPYC, Intel Xeon)."]}